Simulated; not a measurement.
{"formula": "Cu2MgGeTe4", "space_group": "I-42m", "property": "Bader charges", "method": {"name": "r²SCAN+rVV10, with Bader's analysis of the density", "program": "our DFT code", "known_error": "In our tests on over 100 crystals, our DFT code's and VASP's mean charges of an element differed by 0.01 e in the median, and by about 0.3 e at most, in perchlorates, where our DFT code's match a calculation with all the electrons."}, "notes": ["A Bader charge is not an oxidation state: in a salt it's usually smaller, and in an alloy it also counts how the atoms share the space.", "Our own script averages the atoms' charges, and gives any maximum of the density on a bond between two like atoms of a non-metal or metalloid to those atoms.", "The values leave out spin–orbit coupling.", "The remaining notes are on the crystal's structure and ground state.", "The ground state's two gaps alone don't show whether spin–orbit coupling has inverted the bands.", "r²SCAN+rVV10 puts Cu's and Ag's filled d levels too high, so such a compound's gap is typically 0.6 to 1.1 eV too narrow, and can close.", "With spin–orbit coupling a gap in r²SCAN+rVV10 is usually too narrow, unless the bands are inverted, so it needn't be nearer the real one than the gap without."], "structure": {"cell": {"a": 6.142, "c": 11.887}, "sites": [["Cu", "4d", 0, 0.5, 0.25], ["Mg", "2a", 0, 0, 0], ["Ge", "2b", 0, 0, 0.5], ["Te", "8i", 0.2379, 0.2379, 0.3636]], "relaxed_in": "r²SCAN+rVV10", "starting_structure": "a calculated one from the Alexandria database"}, "values": {"mean_charges_e": {"Cu": 0.21, "Mg": 1.59, "Ge": 0.43, "Te": -0.61}, "mean_basin_volumes_Å3": {"Cu": 17.0, "Mg": 7.8, "Ge": 21.1, "Te": 40.3}}, "ground_state": {"method": "r²SCAN+rVV10", "program": "our DFT code", "energy_above_hull_meV_per_atom": 31, "magnetic_order": "none"}, "run_times": {"this_property": ["Our DFT code, r²SCAN+rVV10 single point with Bader charges (8 atoms, 200 k-points): 44 s on 4 vCPUs (AMD EPYC)."]}}